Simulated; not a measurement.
{"formula": "CdZnSe2", "space_group": "I-42d", "property": "point defect", "of": {"defect": "Al on Zn's site"}, "method": {"name": "HSE06 supercell at one k-point, with the atoms held where r²SCAN+rVV10 left them after a search in PBEsol, and corrected for its size", "program": "VASP 6.6.1, with our DFT code for the band gap and the permittivities, and pydefect 0.10.1 for the correction", "known_error": "Twenty donors' levels were 0.13 eV from measured ones on average, but the eight deeper than 0.1 eV were 0.3 off and the worst 1.2."}, "notes": ["Charges from +1 to −1 were calculated, in a supercell of 48 atoms whose images lie 11.0 Å apart. There, at one mean-value k-point, away from Γ, VASP relaxed eight defect structures with PBEsol, and then, with r²SCAN+rVV10, the best at each charge that the defect held. A relaxation stops, often at its first step in the second functional, once it is predicted to gain under 4 meV more in the first or 8 meV in the second, and that gain is counted. One that runs out of steps may have up to 50 meV left. The size correction (after Kumagai and Oba) uses a static permittivity of 9.7.", "Only the nearest neighbours are listed, so longer bonds may be left out.", "A shallow level's depth isn't the hybrid's own, since the model takes its mass and permittivity from the study in r²SCAN.", "The remaining notes are on the crystal's structure and ground state.", "The gap in r²SCAN+rVV10 is typically 20 to 30% too narrow, by our tests."], "caution": "Some of these results are doubtful; see the notes after them.", "structure": {"cell": {"a": 5.895, "c": 11.604}, "sites": [["Cd", "4a", 0, 0, 0], ["Zn", "4b", 0, 0, 0.5], ["Se", "8d", 0.278, 0.25, 0.125]], "relaxed_in": "r²SCAN+rVV10", "starting_structure": "a calculated one from the Alexandria database"}, "values": {"host_band_gap_eV": 1.9, "stable_charges": [1, 0], "transition_levels": [{"charges": "+1/0", "above_valence_band_eV": 1.88, "below_conduction_band_eV": 0.02, "kind": "shallow donor"}]}, "ground_state": {"method": "r²SCAN+rVV10", "program": "our DFT code", "energy_above_hull_meV_per_atom": 4, "magnetic_order": "none"}, "notes_on_the_results": {"notes": ["VASP then ran HSE06 on two of the defect's structures and on the perfect cell, with the atoms held. Those are the states that were stable in r²SCAN or might become so, and the hybrid hasn't tested any other charge. The valence-band top is the perfect cell's highest level, moved by r²SCAN's step from its k-point to the true top, and the gap of 1.9 eV is HSE06's by our DFT code.", "As the Fermi level rises through the gap, the defect's charge goes from +1 to 0. (+1/0) is shallow: no deeper state of its electron was found, and a hydrogen-like model with a calculated band mass of 0.12 free-electron masses binds it by roughly 0.018 eV. No negative state was found to be stable in the gap.", "Counting from the valence-band top, the study from r²SCAN+rVV10's energies, in the same gap, has (+1/0) shallow, about 0.018 eV from the conduction-band bottom by a hydrogen-like model.", "At a charge of +1, it has 4 Se at 2.42 Å, where Zn had 4 Se at 2.45 Å.", "In HSE06 some of the charge is in a band at a charge of 0, so that state is left out.", "At a charge of −1 the extra electrons spread widely from each of the search's usual starting structures that settled in PBEsol, whose conduction band lies too low. So two distorted starting structures were relaxed again at a k-point where that band lies 0.76 eV higher. The lowest structure that kept those electrons localised was relaxed in r²SCAN+rVV10 at the usual k-point, and kept them there too.", "These further numbers aren't settled. A state at a charge of 0 isn't counted, since some of the charge is in a band. If it is counted, then by HSE06's own states, at +1 and 0, (+1/0) lies 0.79 eV inside the conduction band. The energy of so spread an electron depends on the cell. At its one k-point, the perfect crystal's lowest empty level lies 1.14 eV above the conduction-band bottom, and the electron gains up to 0.11 eV by exchange with itself."]}, "run_times": {"this_property": ["Our DFT code, r²SCAN single point, 2 runs (8 atoms): 6 s (75 k-points) and 8 s (200 k-points) on 4 vCPUs (AMD EPYC).", "Our DFT code, r²SCAN single point with band energies, 3 runs (8 atoms): from 6 s (75 k-points, bands at 3 k-points) to 10 s (5×5×5 k-mesh, bands at 4 k-points) on 4 vCPUs (AMD EPYC), summing to 26 s.", "Our DFT code, HSE06 single point (8 atoms, 75 k-points): 26 s on 16 vCPUs (AMD EPYC).", "Our DFT code, r²SCAN DFPT Γ-point phonons, permittivity and Born charges with their ground state (8 atoms, 147 k-points, further k-points of its own for the field's response): 54 s on 16 vCPUs (AMD EPYC).", "pydefect, finite-size charge corrections, 9 runs: 2 to 3 s each on 4 vCPUs (AMD EPYC), summing to 19 s.", "Its runs, timed or not, include those on the perfect crystal, and the semilocal search for the defect's structures."]}}